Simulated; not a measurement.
{"formula": "Ag3Mn(IO3)6", "space_group": "P-1", "property": "magnetic ordering temperature, exchange couplings and magnons", "method": {"name": "r²SCAN fit to collinear orders' energies, with a classical Monte Carlo", "program": "The DFT code and UppASD 6.0.2", "known_error": "On insulators in our tests, it came within a quarter of the measured ordering temperature for 8 of 17, and was mostly too high."}, "notes": ["These values belong to the calculated collinear order, which may well not be the real one, and another order would have others.", "The couplings are from the energies of collinear orders, with the relaxed crystal held. 14 runs were made, in cells of up to 56 atoms. The k-meshes have 12 to 18 points.", "The Curie–Weiss temperature is much rougher than an ordering temperature, and can have the wrong sign where couplings compete.", "With the same couplings, quantum spins S would have mean-field and Curie–Weiss temperatures (S + 1)/S times as large as these classical ones.", "For Cr, Mn, Fe and Ni, r²SCAN's couplings are about 1.2 to 2.2 times too strong (judging by Alaei et al., arXiv:2504.15764). Classical spins order too low, which partly hides that in the temperature.", "The values leave out spin–orbit coupling.", "The remaining notes are on the crystal's structure and ground state.", "r²SCAN can choose the wrong magnetic order, or give one to a crystal that really has none."], "caution": "Some of these results are doubtful; see the notes after them.", "values": {"curie_temperature_K": null}, "structure": {"cell": {"a": 6.612, "b": 6.886, "c": 10.017, "alpha": 73.5, "beta": 72.42, "gamma": 81.81}, "sites": [["Ag", "1a", 0, 0, 0], ["Ag", "2i", 0.4274, 0.0394, 0.2037], ["Mn", "1h", 0.5, 0.5, 0.5], ["I", "2i", 0.1312, 0.5467, 0.2972], ["I", "2i", 0.1978, 0.9709, 0.602], ["I", "2i", 0.2774, 0.428, 0.8877], ["O", "2i", 0.0007, 0.6296, 0.0863], ["O", "2i", 0.0372, 0.1628, 0.3679], ["O", "2i", 0.1512, 0.8182, 0.2552], ["O", "2i", 0.2449, 0.4627, 0.4575], ["O", "2i", 0.2541, 0.8563, 0.7764], ["O", "2i", 0.349, 0.1693, 0.9715], ["O", "2i", 0.3504, 0.399, 0.7003], ["O", "2i", 0.3672, 0.472, 0.1665], ["O", "2i", 0.398, 0.8266, 0.4903]], "relaxed_in": "r²SCAN", "starting_structure": "a measured one from the Crystallography Open Database"}, "ground_state": {"method": "r²SCAN", "program": "dft", "energy_above_hull_meV_per_atom": 10, "magnetic_order": "ferromagnetic", "kind_of_order_is_decided_in_this_method": false}, "notes_on_the_results": {"notes": ["The fit is too poor for any of the figures below to be given as a value. Such a misfit comes from couplings of more than two spins, from orbitals that are filled differently in different orders, or from longer couplings than could be fitted.", "They are fitted to E = −Σ J e·e over pairs of unit vectors, so a positive J favours parallel spins. There are 4 couplings, out to 10.0 Å, which take in those of longer bonds. Of the couplings, 3 are too small to tell from none, and taken as none. The fit misses the energies by 0.07 meV per spin, where those energies span 0.69 meV per spin. The spins are Mn 4.0 μB, by the orders' net moments.", "The chief couplings in meV, each with the first atom's number of such neighbours: Mn–Mn −0.28 (2 at 6.61 Å).", "All of one atom's couplings add up to: Mn −0.57 meV.", "Cooled in UppASD, the model ends in a spiral or canted state, 0.57 meV per spin below this order. In that state the Mn–Mn pairs at 6.61 Å that are parallel in this order have a mean cosine of −1.00.", "In a classical Monte Carlo (UppASD) it is disordered even at a twenty-fifth of the 2.2 K of mean field, so no ordering temperature or magnons are given. Its couplings of over a twentieth of the strongest join the spins only into chains. The Curie–Weiss temperature is −2.2 K for these classical spins.", "The remaining notes are on the crystal's structure and ground state.", "The magnetic order is undecided, since the lowest states are too close to rank with confidence.", "Without a U, the gap in r²SCAN of a compound with moments on an open d shell can be several times too narrow."]}, "run_times": {"this_property": ["r²SCAN single point, 14 runs (56 atoms, spin-polarised): from 17 s to 34 s (both of those: 12 k-points) on 16 vCPUs (AMD EPYC), summing to 5.7 min.", "UppASD, classical Heisenberg Monte Carlo temperature scan with the model's ground state (1 spin and 1 coupling per cell, supercells of some thousands of spins): 10 s on 16 vCPUs (Intel Xeon).", "Together these used 94 vCPU-minutes."]}}